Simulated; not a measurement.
{"formula": "Sr3CuSb2O9", "space_group": "C2/m", "property": "relaxed structure and formation energy", "method": {"name": "r²SCAN+U (U = 3 eV on Cu)", "program": "dft", "known_error": "On oxides, oxysalts and halides of mono- and divalent Cu in our tests, each left out of the fit of its elements' energies, it missed measured formation enthalpies by 0.02 eV per atom on average. Its competing phases and elements may have used any of our builds. Put on one zero, their energies agreed within 0.13 meV per atom in nine of ten, but about one magnetic run in fifty ended in another state."}, "notes": ["A learned potential took the relaxation's first steps, and DFT finished it. No distortion of lower symmetry was looked for, except any that an order of spins or orbitals brings, so the crystal may be unstable against one.", "The values with spin–orbit coupling rest on a further run, with no atom moved and the spins started along c. All the others leave it out.", "The hull is built from a list of measured and predicted phases of these elements, in the same method. Most of those were relaxed by a learned potential and then loosely by DFT, which in a few left the potential's cell as it was.", "The energies of the metals with a U, and of O₂, F₂ and Cl₂, each have a shift that is fitted to measured formation enthalpies.", "A label such as Sr1 counts that element's sites, in the structure's order.", "The formation energy is relative to fcc Sr (ferromagnetic in r²SCAN, unlike the real metal; the moments lower that metal by about 8 meV per Sr atom), Cu's fitted energy, rhombohedral Sb and O₂'s fitted energy.", "Our list of phases has no other structure of this formula, so none was compared.", "Its gap is called direct or indirect in the zone of the magnetic cell, which is twice as large as the crystal's primitive cell and folds its bands.", "In our tests on ten oxides and oxychlorides of divalent Cu, the gap in r²SCAN with a U missed measured ones by 0.4 eV on average, and was from 1.0 too narrow to 0.4 too wide.", "r²SCAN+U can choose the wrong magnetic order, or give one to a crystal that really has none.", "With a U, an order of the d orbitals can distort a crystal far more than it really does."], "caution": "Some of these results are doubtful; see the notes after them.", "structure": {"cell": {"a": 9.707, "b": 5.688, "c": 6.965, "beta": 92.54}, "sites": [["Sr", "2a", 0, 0, 0], ["Sr", "4i", 0.3363, 0, 0.3459], ["Cu", "2c", 0, 0, 0.5], ["Sb", "4i", 0.3259, 0, 0.8267], ["O", "2b", 0, 0.5, 0], ["O", "4e", 0.25, 0.25, 0], ["O", "4i", 0.1458, 0, 0.6951], ["O", "8j", 0.1029, 0.2567, 0.3334]], "relaxed_in": "r²SCAN+U (U = 3 eV on Cu)", "before_relaxation": {"source": "a calculated one from the Alexandria database", "space_group": "P-3m1", "cell": {"a": 5.705, "c": 7.04}, "sites": [["Sr", "1a", 0, 0, 0], ["Sr", "2d", "1/3", "2/3", 0.3523], ["Cu", "1b", 0, 0, 0.5], ["Sb", "2d", "1/3", "2/3", 0.8273], ["O", "3e", 0.5, 0, 0], ["O", "6i", 0.1682, 0.8318, 0.6719]]}}, "values": {"formation_energy_eV_per_atom": -2.269, "energy_above_hull_meV_per_atom": 43, "band_gap_eV": 1.36, "gap_is_direct": false, "least_direct_gap_eV": 1.4, "density_g_per_cm3": 6.17, "volume_Å3_per_atom": 12.8, "magnetic_order": "antiferromagnetic", "kind_of_order_is_decided_in_this_method": true, "net_moment_μB_per_formula_unit": 0.0, "formation_energy_with_spin_orbit_eV_per_atom": -2.264, "band_gap_with_spin_orbit_eV": 1.36, "dimensions_of_bonding": 3, "is_polar": false, "nearest_neighbours_Å": {"Cu–O": 1.92, "Sb–O": 1.93, "Sr–O": 2.6}, "neighbours": {"Sr1": "12 O at 2.60 to 2.88 Å [SrO₁₂ cuboctahedron]", "Sr2": "12 O at 2.67 to 3.12 Å [SrO₁₂ cuboctahedron]", "Cu": "6 O (2 at 1.92 and 4 at 2.14 Å) [CuO₆ octahedron, uneven bonds, angles 86 to 94°]", "Sb": "6 O at 1.93 to 2.03 Å [SbO₆ octahedron, angles 86 to 94°]", "O1 and O2": "2 Sb at 2.02 to 2.03 Å (180° apart) and 4 Sr at 2.81 to 2.94 Å", "O3 and O4": "1 Cu at 1.92 to 2.14 Å, 1 Sb at 1.93 to 1.94 Å (Cu–O–Sb 163 to 173°) and 4 Sr at 2.60 to 3.12 Å"}, "shortest_distances_of_other_pairs_Å": {"Sr–Sb": 3.36, "Sr–Cu": 3.41, "Sr–Sr": 3.76, "Cu–Sb": 3.81}, "lowest_mixture_of_other_formulas": [{"formula": "Sr2Sb2O7", "space_group": "Imma", "share_of_atoms": 0.55, "formation_energy_eV_per_atom": -2.429, "structure_is_from": "the Materials Project"}, {"formula": "Sr6Sb2O11", "space_group": "P1", "share_of_atoms": 0.317, "formation_energy_eV_per_atom": -2.74, "structure_is_by_analogy": true}, {"formula": "CuO", "space_group": "C2/c", "share_of_atoms": 0.133, "formation_energy_eV_per_atom": -0.813, "structure_is_from": "the Materials Project"}], "energy_above_that_mixture_meV_per_atom": 43}, "notes_on_the_results": {"notes": ["The crystal's relaxation began in space group P-3m1 with 15 atoms in the primitive cell, and didn't keep that symmetry.", "Through its 12 O, Sr1 shares faces with 6 Sr, 2 Cu and 6 Sb, and corners with 12 Sr. Through its 12 O, Sr2 shares faces with 6 Sr, 3 Cu and 5 Sb, and corners with 12 Sr. Through its 6 O, Cu shares faces with 8 Sr, and corners with 6 Sb. Through its 6 O, Sb shares faces with 8 Sr, and corners with 3 Cu and 3 Sb (Sb–O–Sb 180°).", "Occupations of the d shells' natural orbitals, out of 1 for each spin, with U = 3 eV on Cu: Cu, majority 1.00 × 3, 0.99, 0.98 and minority 1.00 × 3, 0.99, 0.26.", "The electrons with a U may settle in several states, and this is the lowest that a search found in this cell. The orbitals with a U have less symmetry than the starting structure, and the atoms were free to follow."]}, "run_times": {"relaxation_and_ground_state": ["The learned potential PET-MAD, first guess at the structure, which DFT may not use (15 atoms): 10 s on 4 vCPUs (Intel Xeon).", "r²SCAN+U single point (15 atoms, 4×4×4 k-mesh, spin-polarised): 21 s on 4 vCPUs (AMD EPYC).", "r²SCAN+U search for the lowest filling of the orbitals, 3 runs (spin-polarised, light settings): from 22 s (30 atoms, 8 k-points) to 2.7 min (15 atoms, 18 k-points) on 4 vCPUs (AMD EPYC), summing to 3.7 min.", "r²SCAN+U single point, 16 runs: from 9 s (15 atoms, 36 k-points, light settings) to 31 s (15 atoms, 4×4×4 k-mesh, spin-polarised) on 4 vCPUs, summing to 5.8 min.", "r²SCAN+U single point, 5 runs (spin-polarised): from 9 s (30 atoms, 18 k-points, light settings) to 27 s (30 atoms, 120 k-points) on 16 vCPUs (AMD EPYC), summing to 74 s.", "r²SCAN+U relaxation, 2 runs (15 atoms, spin-polarised): 13 s (48 k-points, 6 steps) and 27 s (5×5×5 k-mesh, 7 steps) on 16 vCPUs (AMD EPYC).", "r²SCAN+U single point with band energies, 3 runs (30 atoms, spin-polarised): from 15 s (18 k-points, bands at 11 k-points) to 29 s (120 k-points, bands at 20 k-points) on 16 vCPUs (AMD EPYC), summing to 73 s.", "r²SCAN+U+SOC single point with band energies (30 atoms, 18 k-points, bands at 11 k-points): 40 s on 16 vCPUs (AMD EPYC).", "Together these used 1.7 vCPU-hours."]}}